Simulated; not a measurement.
{"material": "amorphous Sn₇₁Al₂₉ oxide", "nominal_atomic_percent": {"Al": 10.16, "O": 64.97, "Sn": 24.87}, "how_its_cells_were_made": "The learned potential PET-MAD-S 1.6 cooled 6 melts of about 99 atoms (starting temperature 3300 to 4000 K) at 73 to 260 K/ps, with its pressure corrected to DFT's, to 45% of their starting temperature, and then to 300 K in a few ps. VASP, in r²SCAN+rVV10 without spin, then relaxed each glass's atoms and volume at 0 K. Springs kept the hot anions from pairing. So fast a quench leaves more disorder than a real glass has, and the composition may really crystallise or unmix.", "cell": "Number 1 of 6. One cell's values scatter about the glass's.", "atoms_in_the_cell": {"Al": 10, "O": 65, "Sn": 25}, "structure": {"method": "A learned potential's quench, last relaxed in r²SCAN+rVV10 by our DFT code.", "cubic_cell_side_angstrom": 10.83, "positions_angstrom": {"Al": [[6.24, 9.01, 1.22], [0.44, 6.52, 5.94], [0.42, 8.54, 8.25], [8.3, 9.07, 9.52], [2.28, 0.21, 9.15], [5.15, 9.48, 5.47], [9.99, 7.44, 10.74], [3.36, 10.57, 1.26], [3.07, 5.2, 5.8], [7.3, 1.41, 10.04]], "O": [[4.77, 3.97, 8.3], [0.8, 6.97, 7.6], [8.35, 3.59, 1.42], [2.97, 7.46, 1.33], [0.63, 0.72, 9.62], [7.37, 1.01, 0.94], [2.59, 9.69, 2.6], [5.41, 2.25, 6.52], [2.51, 4.92, 2.35], [8.53, 0.01, 9.77], [5.84, 0.54, 9.17], [7.48, 9.67, 2.32], [1.79, 9.62, 8.01], [5.52, 0.1, 4.51], [8.7, 2.97, 4.81], [10.39, 5.95, 0.68], [9.8, 9.43, 7.95], [8.87, 9.92, 4.95], [8.44, 1.09, 3.26], [10.24, 7.83, 5.49], [1.97, 6.42, 5.08], [10.49, 9.97, 2.5], [6.06, 2.71, 10.27], [10.56, 4.97, 6.23], [6.81, 5.24, 4.86], [4.11, 3.97, 5.01], [5.33, 2.22, 2.97], [6.47, 8.32, 5.2], [4.79, 5.3, 0.02], [6.63, 8.98, 10.36], [2.69, 1.07, 4.73], [0.26, 3.58, 1.48], [3.07, 1.68, 10.08], [1.02, 9.72, 4.74], [5.85, 7.47, 1.87], [2.86, 9.94, 10.5], [2.26, 1.14, 1.7], [4.41, 5.94, 6.73], [4.82, 9.98, 7.07], [8.36, 6.64, 6.65], [9.18, 8.9, 0.41], [0.69, 7.41, 2.99], [8.86, 2.4, 9.56], [7.81, 5.09, 10.35], [5.86, 4.96, 2.42], [3.02, 0.98, 7.7], [10.03, 4.76, 3.56], [7.35, 9.11, 7.95], [8.41, 1.06, 7.02], [0.62, 8.17, 10.0], [4.24, 6.85, 3.75], [0.71, 3.55, 9.8], [0.23, 0.83, 6.65], [4.12, 7.95, 9.17], [7.57, 4.26, 7.18], [8.93, 7.4, 9.36], [10.3, 1.39, 1.18], [0.05, 1.71, 3.97], [9.87, 5.06, 8.86], [5.06, 10.34, 1.52], [6.21, 6.64, 8.58], [8.45, 7.14, 3.48], [2.2, 4.35, 7.05], [2.45, 5.97, 9.5], [3.42, 9.1, 5.27]], "Sn": [[9.56, 2.84, 2.84], [8.4, 8.6, 6.37], [2.12, 10.62, 6.24], [6.46, 6.88, 3.71], [6.47, 0.62, 2.75], [9.86, 8.52, 3.68], [4.48, 1.96, 4.74], [5.69, 4.32, 6.41], [9.03, 10.7, 1.27], [2.54, 7.9, 10.33], [8.75, 4.86, 5.47], [1.26, 0.28, 3.27], [9.59, 4.03, 10.61], [2.53, 8.05, 3.82], [0.63, 5.45, 2.34], [9.83, 0.83, 8.39], [9.39, 1.08, 5.31], [0.95, 5.0, 8.36], [4.43, 5.88, 8.86], [7.98, 5.84, 8.48], [4.58, 2.03, 8.64], [5.54, 9.33, 8.71], [4.17, 5.95, 1.87], [1.22, 2.11, 0.26], [6.45, 4.2, 0.68]]}}, "density": {"method": "The volume that VASP's r²SCAN+rVV10 gave after the learned potential's quench.", "known_error": "It was 4% from the measured density (root mean square) in 45 oxide glasses and dense films.", "g_per_cm3": 5.59}, "thermal_conductivity": {"method": "Calculated by the harmonic theory of Allen and Feldman, in r²SCAN+rVV10 without spin, by our plane-wave PAW DFT code. That relaxed the cell's atoms again at its volume, to 0.003 eV/Å, and found its force constants by perturbation theory, at 500 eV and Γ. They were interpolated to 4×4×4 wavevectors, with the long-ranged forces of the Born charges. A mode's diffusivity sums its couplings to the others by the heat flux, and we gave that sum's delta function a Gaussian's standard deviation of 1.2 meV, which is four spacings of the lower half of the modes. The modes have Bose–Einstein statistics, and the structure is frozen at every temperature. Anharmonicity, the long free paths of sound waves, any electrons' heat and a film's interfaces are left out.", "known_error": "It usually reads low, and it failed its check on films. For about 55 bulk oxide glasses at room temperature, it gave a median 0.8 of the measured value, and 0.65 to 1.1 for eight in ten. About a quarter of those were measured as diffusivities, which we multiplied by our own heat capacities. For 19 oxide and nitride films the median was 0.8 too, but that range was 0.5 to 1.6, and it predicted the changes between one laboratory's films no better than assuming none. In–Zn and In–Ga–Zn oxides read 0.45 to 0.75, and no oxide of Hf or Zr could be checked. Other temperatures are nearly unchecked, and the cold values can be much lower still, as Si₃N₄'s was at 100 K.", "at_300_k_w_per_m_k": 0.805, "along_x_y_and_z_at_300_k_w_per_m_k": [0.824, 0.751, 0.838], "by_temperature_w_per_m_k": {"100 K": 0.414, "150 K": 0.568, "200 K": 0.675, "250 K": 0.751, "300 K": 0.805, "400 K": 0.871, "500 K": 0.909, "600 K": 0.931}}, "dielectric_response": {"method": "Perturbation theory in r²SCAN+rVV10 by our DFT code, on a shifted 2×2×2 mesh, with the ions' part from the harmonic modes at Γ. One soft mode can dominate that part in a cell.", "known_error": "These weren't themselves checked against measurements. In 356 oxide cells both constants were a median 2% above those of a method in VASP, whose static constant erred by about 25% against measured oxides. That one was 1.6 to 1.8 times too high for five of nine films with much La or Zr, and only 0.4 to 0.6 of the four highest measured constants, those of Nb₂O₅, SrTa₂O₆, LaLuO₃ and a bismuth borate.", "electronic_dielectric_constant": 3.81, "static_dielectric_constant": 13.8, "mean_born_charges_e": {"Al": 2.82, "O": -2.0, "Sn": 4.06}}, "notes_on_the_results": {"remarks": ["1 of the 6 melts showed Bragg peaks at first, and ended amorphous only when cooled again, faster."]}, "run_times": ["r²SCAN+rVV10 relaxation, perturbation theory with a field and Allen–Feldman sums in our DFT code (100 atoms): 635 s on 16 vCPUs (AMD EPYC)."]}